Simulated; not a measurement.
{"formula": "Na2Cu4S3", "space_group": "C2/m", "property": "refractive index and optical absorption", "method": {"name": "r²SCAN by independent particles, moved to HSE06's gap, without excitons, local fields, phonons or spin–orbit coupling", "program": "dft"}, "notes": ["Optical spectrum by independent particles, in the DFT code with r²SCAN, without excitons, local fields, phonons or spin–orbit coupling. Every transition is moved up by 0.65 eV, which makes the least direct gap 0.78 eV, as in HSE06. That is also its band gap.", "The remaining notes are on the crystal's structure and ground state.", "r²SCAN puts Cu's and Ag's filled d levels too high, so such a compound's gap is typically 0.6 to 1.1 eV too narrow, and can close."], "caution": "Some of these results are doubtful; see the notes after them.", "structure": {"cell": {"a": 15.959, "b": 3.798, "c": 10.198, "beta": 107.92}, "sites": [["Na", "4i", 0.1688, 0, 0.3423], ["Na", "4i", 0.3122, 0, 0.1573], ["Cu", "4i", 0.0896, 0, 0.0079], ["Cu", "4i", 0.0863, 0, 0.5869], ["Cu", "4i", 0.475, 0, 0.8676], ["Cu", "4i", 0.4843, 0, 0.6178], ["S", "4i", 0.0282, 0, 0.7722], ["S", "4i", 0.3355, 0, 0.8859], ["S", "4i", 0.3509, 0, 0.4554]], "relaxed_in": "r²SCAN", "starting_structure": "a measured one from the Crystallography Open Database"}, "values": {"refractive_index_at_589_nm": null, "onset_of_direct_absorption_at_1_per_μm_eV": null}, "ground_state": {"method": "r²SCAN", "program": "dft", "energy_above_hull_meV_per_atom": 19, "magnetic_order": "none"}, "notes_on_the_results": {"notes": ["The unshifted direct gap is under 0.15 eV. The dipoles grow as one over that gap, and a shift doesn't shrink them, so the absorption near the edge can be far too high. So none of the figures in these notes is given as a value.", "The transition across r²SCAN's least direct gap, at Γ, is weak: its Kane energy 2|p|²/m is 0.17 eV, as a mean over polarisations. The first one at that point whose mean Kane energy is 1 eV or more lies 1.49 eV higher.", "Averaged over polarisations, absorption reaches 1 per μm (10⁴ cm⁻¹) at 0.79 eV, which is 0.01 eV above the band gap of 0.78 eV, and 10 per μm at 2.08 eV. At 589 nm (2.10 eV) it is 11 per μm.", "Some polarisation reaches 1 per μm at 0.78 eV, and at 1.49 eV all of them do, a spread of 0.71 eV. The first polarisation lies along b and the last at 46° from c, 90° apart. In between, the strongest absorption falls back to 1.0 per μm, at 1.11 eV.", "Up to 8 eV, the mean ε₂ has peaks of 0.74 at 0.9 eV and 6.3 at 4.2 eV.", "With the ions held, the mean permittivity is 7.72 in the static limit, for a long-wave index of 2.78 and a birefringence of 0.251. At 589 nm the mean refractive index is 2.98 (2.63 along a, 3.15 perpendicular to the ab plane and 3.17 along b), with a birefringence of 0.540. That photon's energy lies above the direct gap, so the index there is the real part of a complex one, and can change fast with the wavelength. The mean index doesn't rise from 656 nm to 486, where it is 3.02 and 2.98, so it has no Abbe number.", "Sunlight (AM1.5G) offers 55.9 mA/cm² above the band gap of 0.78 eV, of which a film 500 nm thick on a mirror, with no reflection at its front, absorbs 48.3. With only the radiative loss of a perfect absorber with that gap, the film's efficiency would be 21.9%.", "The shift exceeds the gap that it corrects, so the strength of the absorption near the edge is uncertain."], "on_the_method": {"known_error": "Our tests don't cover a spectrum that fails its checks."}}, "run_times": {"this_property": ["HSE06 single point with band energies, 2 runs (18 atoms, 60 k-points): 62 s (bands at 2 k-points) and 64 s (bands at 5 k-points) on 16 vCPUs (AMD EPYC).", "HSE06 single point (18 atoms, 60 k-points): 2.6 min on 16 vCPUs (AMD EPYC).", "r²SCAN single point with independent-particle optics, 2 runs (18 atoms, 120 k-points): 17 s (1 k-point for the optics, 22 empty bands) and 8.9 min (61 empty bands) on 16 vCPUs (AMD EPYC).", "Together these used 3.7 vCPU-hours."]}}